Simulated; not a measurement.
{"formula": "Sc6AsS5", "space_group": "C2/m", "property": "surface energy and work function", "of": {"face": "(1 0 -1)", "termination": "Sc6AsS5, with Sc6AsS5 at 2.63 Å beneath it as cut"}, "method": {"name": "r²SCAN on a slab", "program": "dft", "known_error": "In our r²SCAN tests, work functions were 0.2 eV too low on average and up to 0.7 (37 faces of 16 crystals), and five elements' mean surface energies within 21% of measurement; compounds' are untested."}, "notes": ["The surface stress is rough: in our test on one face of a metal, it went from 0.8 to 1.9 N/m with the mesh and the thickness.", "The cut breaks 12.1 Sc–S (2.60 to 2.63 Å), 12.1 Sc–Sc (3.69 to 3.70 Å) and 2.4 Sc–As (2.65 Å) bonds per nm², for the two new faces together.", "The slab is bare and stoichiometric. A learned potential (PET-OMat) chose its cut and starting positions, from which r²SCAN relaxed it. A reconstruction may have been missed, and no other thickness was tried."], "values": {"surface_energy_J_per_m2": 0.65, "work_function_eV": 2.84, "tensile_surface_stress_averaged_over_directions_N_per_m": 1.9, "outer_atoms_move_out_from_slab_middle_A": {"Sc": -0.19, "S": 0.1, "As": 0.29}}, "structure": {"cell": {"a": 6.437, "b": 11.146, "c": 6.441, "beta": 109.44}, "sites": [["Sc", "4i", 0.2518, 0, 0.7469], ["Sc", "8j", 0.2474, 0.3325, 0.747], ["As", "2a", 0, 0, 0], ["S", "2d", 0, 0.5, 0.5], ["S", "4g", 0, 0.333, 0], ["S", "4h", 0, 0.1662, 0.5]], "relaxed_in": "r²SCAN", "starting_structure": "a calculated one from the Alexandria database", "slab": {"atoms": 48, "thickness_A": 10.5, "surface_cell": {"a": 7.44, "b": 11.15, "gamma": 90.0}}}, "ground_state": {"method": "r²SCAN", "program": "dft", "energy_above_hull_meV_per_atom": 12, "magnetic_order": "none"}, "run_times": {"this_property": ["The learned potential PET-OMat, first guess at the structure, which DFT may not use (12 atoms): 9 s on 4 vCPUs (AMD EPYC).", "The learned potential PET-OMat, screening and relaxations of candidate slabs, 3 runs (at most 112 atoms): from 23 s (1 face) to 3.4 min (17 faces) on 16 vCPUs, summing to 4.2 min.", "r²SCAN relaxation in a fixed cell, 3 runs (cell with vacuum): from 24 s (24 atoms, 36 k-points, 6 steps) to 71 s (48 atoms, 20 k-points, 5 steps) on 16 vCPUs, summing to 2.1 min.", "r²SCAN single point, 3 runs: from 34 s (24 atoms, 81 k-points, cell with vacuum) to 42 s (48 atoms, 42 k-points, cell with vacuum) on 16 vCPUs (AMD EPYC), summing to 1.9 min.", "r²SCAN single point, 3 runs: from 80 s (12 atoms, 1,000 k-points) to 2.2 min (48 atoms, 40 k-points, cell with vacuum) on 4 vCPUs (Intel Xeon), summing to 5.4 min.", "Together these used 2.5 vCPU-hours.", "These runs were for 3 cuts of its faces together."]}}